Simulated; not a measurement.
{"material": "amorphous Ge₄₅Si₁₂Se₂₅Te₁₈", "family": "infrared chalcogenide glasses", "design": {"base": "Ge", "second": "Se", "second_percent": 25, "third": "Si", "third_percent": 12, "fourth": "Te", "fourth_percent": 18}, "nominal_atomic_percent": {"Ge": 45.0, "Se": 25.0, "Si": 12.0, "Te": 18.0}, "method": "One cell of this glass, which learned potentials quenched from the melt and DFT then relaxed. One cell's values scatter about the glass's. The melts were cooled under a load, which was chosen to bring six trial glasses near their measured densities. So fast a quench leaves more disorder than a real glass has, and the composition may really crystallise or unmix. VASP then calculated the cells in r²SCAN+rVV10 at one k-point, without spin. A cell counts as relaxed if no force is over 0.15 eV/Å. A learned potential proposes how the ions follow a strain or a field, and directions in which it slides are pinned. That can leave one cell's modulus a fifth too high. The moduli are Voigt's averages, an upper bound. Neighbours are counted within 0.4 Å of the sum of their covalent radii but not across four-membered rings, and their means are over the atoms. The mean bond length averages each kind of bond's median. The formation energy is from the elements' crystals and molecules, whose runs had their own cutoff and k-meshes, with no correction. The electrons' responses are plain r²SCAN's. The spectrum is of independent electrons on a finer mesh, with the empty bands raised by HSE06's shift. Tauc's line is fitted where α is 100,000 to 400,000 per cm. The index is at 1550 nm, from that spectrum alone. The index leaves out the defects' absorption, below the Tauc gap or under 0.25 eV in r²SCAN. A nearly gapless cell's index can be a fifth from the others'.", "check_against_measurements": {"summary": "Against measurements on chalcogenide films and glasses, this method's mean error, and its root-mean-square error in a change, were: density 3% low and 4% (32 cases, and 1 with no value); Young's modulus 14% low and 20% (32 cases); index 7% high and 11% (18 cases); dielectric constant κ 4% high and 24% (8 cases, and 2 with no value); Tauc gap 22% low and 29% (27 cases). Over amorphous materials of all sorts, they were 1% high and 2% for 50 bond lengths, and 1% high and 13% for 53 coordination numbers. Between like materials the Tauc gap did no better than predicting no change. There were too few cases to judge dielectric constant κ. No formation energy or thermal conductivity was compared.", "properties": {"density": {"bar": "met", "least_change_taken_as_resolved": "10%"}, "Young's modulus": {"bar": "missed, with an error in a change of 20%, against a bar of 13% and 44% for predicting no change", "least_change_taken_as_resolved": "22%"}, "refractive index": {"bar": "missed, with an error in a change of 11%, against a bar of 3.5% and 22% for predicting no change", "least_change_taken_as_resolved": "13%"}, "mean bond length": {"bar": "missed, with an error in a change of 2.7% among films, against a bar of 2% and 22% for predicting no change", "least_change_taken_as_resolved": "4%"}, "mean coordination number": {"bar": "missed, with an error in a change of 13% (15% among films), against a bar of 10% and 69% for predicting no change", "least_change_taken_as_resolved": "17%"}}, "failed": {"Tauc gap, between like materials": "an error in a change of 29%, against a bar of 9% and 24% for predicting no change"}}, "atoms_in_the_cell": {"Ge": 45, "Se": 25, "Si": 12, "Te": 18}, "density_g_per_cm3": 4.741, "youngs_modulus_gpa": 35.645, "mean_coordination": 3.12, "mean_bond_length_angstrom": 2.487, "formation_energy_ev_per_atom": -0.031, "static_dielectric_constant": 18.188, "refractive_index": 3.909, "tauc_gap_ev": 0.736, "bulk_modulus_gpa": 23.831, "shear_modulus_gpa": 14.25, "electronic_dielectric_constant": 12.262, "hse06_gap_between_levels_at_gamma_ev": 0.73, "failures": [], "structure_from_the_learned_potential": {"cubic_cell_side_angstrom": 14.064, "positions_angstrom": {"Ge": [[3.162, 4.254, 5.178], [1.399, 13.149, 7.914], [3.033, 6.561, 6.213], [2.174, 11.713, 13.545], [3.486, 2.537, 6.982], [4.885, 12.923, 10.336], [6.4, 0.873, 9.799], [12.133, 11.67, 9.441], [5.416, 9.6, 12.674], [11.81, 13.412, 2.057], [4.148, 9.564, 8.124], [13.663, 11.41, 7.242], [13.729, 11.027, 13.923], [12.927, 2.226, 12.395], [13.882, 4.818, 8.231], [12.035, 7.922, 9.393], [13.792, 2.626, 7.047], [11.108, 11.546, 3.619], [10.624, 4.907, 5.368], [8.09, 11.315, 7.29], [11.546, 0.197, 11.989], [1.88, 4.291, 1.062], [6.64, 9.8, 8.642], [1.34, 3.578, 3.54], [3.063, 1.786, 12.396], [0.074, 13.594, 3.165], [3.643, 12.113, 8.347], [9.311, 1.995, 3.734], [6.232, 12.918, 1.629], [10.142, 12.906, 10.331], [10.795, 1.58, 1.662], [0.979, 2.147, 11.183], [3.804, 13.476, 12.506], [6.115, 10.451, 0.876], [8.592, 11.517, 11.781], [1.8, 1.151, 3.978], [3.434, 3.914, 8.97], [12.4, 4.569, 11.964], [1.341, 4.303, 10.073], [0.648, 6.822, 6.964], [6.38, 10.996, 10.832], [5.421, 1.102, 7.475], [1.617, 1.084, 6.456], [0.341, 5.24, 13.299], [12.02, 5.489, 9.687]], "Se": [[5.78, 7.253, 12.207], [10.553, 5.208, 13.314], [8.725, 7.69, 0.612], [10.441, 10.561, 7.215], [5.668, 6.786, 1.927], [4.079, 0.291, 3.49], [9.508, 9.325, 11.414], [7.271, 1.52, 2.331], [13.688, 12.86, 11.08], [7.246, 7.283, 5.858], [1.869, 6.029, 11.643], [9.912, 3.422, 7.135], [6.966, 1.865, 5.811], [13.36, 7.458, 5.071], [2.942, 11.16, 1.751], [5.03, 12.977, 6.621], [5.867, 14.023, 13.53], [10.259, 8.232, 3.799], [12.504, 1.325, 8.645], [4.882, 4.02, 3.535], [9.563, 1.308, 13.574], [3.518, 2.637, 0.515], [11.773, 12.533, 13.821], [13.224, 9.177, 12.476], [9.381, 2.794, 10.526]], "Si": [[10.397, 8.312, 7.649], [1.111, 11.419, 3.072], [11.683, 9.726, 10.881], [7.126, 8.566, 2.044], [5.675, 1.894, 3.92], [8.058, 8.783, 4.264], [6.882, 6.508, 14.044], [0.359, 0.413, 9.618], [8.072, 7.902, 8.009], [9.229, 3.485, 12.738], [11.162, 7.267, 5.673], [9.872, 4.585, 9.112]], "Te": [[7.524, 11.213, 4.697], [1.828, 10.624, 5.356], [9.122, 4.641, 3.347], [2.841, 9.601, 12.172], [7.797, 5.917, 9.527], [12.553, 13.211, 5.264], [4.172, 6.394, 8.542], [4.911, 3.05, 10.921], [0.448, 8.637, 8.8], [13.835, 6.909, 1.108], [2.511, 6.851, 1.591], [4.153, 8.908, 5.401], [12.788, 3.309, 4.646], [8.708, 13.713, 8.246], [13.156, 2.478, 0.901], [13.148, 10.056, 2.385], [8.521, 11.577, 0.446], [7.042, 4.005, 13.86]]}}, "structure_relaxed_by_dft": {"cubic_cell_side_angstrom": 14.025, "positions_angstrom": {"Ge": [[3.186, 4.277, 5.292], [1.438, 13.095, 7.736], [3.129, 6.529, 6.327], [2.149, 11.684, 13.504], [3.476, 2.5, 7.036], [4.783, 12.846, 10.179], [6.421, 0.799, 9.891], [12.066, 11.603, 9.263], [5.42, 9.565, 12.681], [11.67, 13.512, 2.046], [4.151, 9.48, 7.948], [13.792, 11.344, 6.909], [13.672, 11.097, 13.784], [12.857, 2.202, 12.293], [13.89, 4.848, 8.215], [12.076, 7.965, 9.359], [13.736, 2.664, 7.058], [11.022, 11.559, 3.507], [10.603, 4.976, 5.369], [7.938, 11.36, 7.277], [11.572, 0.157, 11.831], [1.871, 4.339, 1.156], [6.589, 9.721, 8.603], [1.352, 3.752, 3.64], [2.981, 1.788, 12.42], [13.929, 13.808, 3.153], [3.723, 12.035, 8.081], [9.166, 1.97, 3.766], [5.949, 12.689, 1.678], [10.11, 12.781, 10.287], [10.601, 1.67, 1.582], [0.956, 2.122, 11.11], [3.585, 13.422, 12.303], [6.149, 10.24, 0.996], [8.516, 11.497, 11.795], [1.694, 1.327, 3.984], [3.474, 3.875, 9.044], [12.397, 4.55, 11.897], [1.358, 4.293, 10.083], [0.736, 6.828, 6.967], [6.321, 10.957, 10.812], [5.514, 1.158, 7.524], [1.551, 1.141, 6.43], [0.299, 5.196, 13.364], [12.019, 5.535, 9.652]], "Se": [[5.853, 7.248, 12.066], [10.509, 5.149, 13.224], [8.758, 7.517, 0.656], [10.377, 10.599, 7.194], [5.574, 6.708, 1.787], [3.939, 0.395, 3.735], [9.474, 9.29, 11.48], [7.108, 1.448, 2.419], [13.696, 12.818, 11.004], [7.687, 6.918, 5.884], [1.855, 5.99, 11.709], [10.026, 3.386, 7.094], [6.865, 2.308, 5.887], [13.408, 7.56, 5.104], [2.912, 11.447, 1.775], [5.372, 12.988, 6.563], [5.71, 13.454, 13.357], [10.389, 8.225, 3.742], [12.489, 1.306, 8.636], [4.763, 4.105, 3.508], [9.47, 1.238, 13.443], [3.324, 2.432, 0.654], [11.741, 12.595, 13.755], [13.159, 9.179, 12.458], [9.401, 2.735, 10.431]], "Si": [[10.423, 8.369, 7.652], [1.033, 11.707, 3.072], [11.62, 9.753, 10.854], [7.167, 8.342, 2.1], [5.573, 2.011, 3.988], [8.164, 8.536, 4.285], [6.877, 6.461, 13.919], [0.433, 0.374, 9.52], [8.131, 7.858, 7.997], [9.191, 3.424, 12.628], [11.206, 7.315, 5.68], [9.909, 4.555, 9.06]], "Te": [[7.392, 10.912, 4.656], [1.873, 10.832, 5.19], [9.125, 4.616, 3.322], [2.821, 9.479, 12.258], [7.781, 5.802, 9.409], [12.396, 13.167, 5.235], [4.124, 6.386, 8.75], [4.906, 2.986, 11.036], [0.576, 8.639, 8.814], [13.652, 6.785, 1.27], [2.39, 6.976, 1.585], [4.45, 8.54, 5.4], [12.761, 3.333, 4.636], [8.715, 13.753, 8.258], [13.047, 2.46, 0.834], [13.199, 10.168, 2.245], [8.449, 11.542, 0.521], [7.059, 3.949, 13.844]]}}, "run_times": ["melt and quench on a learned NEP in LAMMPS, and an anneal on PET-MAD-S 1.6, 6 runs (100 atoms): 775 to 858 s each on 4 vCPUs (Intel Xeon).", "r²SCAN+rVV10 relaxation in VASP, 6 runs (100 atoms): 624 to 1,291 s each on 16 vCPUs (AMD EPYC, Intel Xeon).", "r²SCAN response to a field in VASP, 4 runs (100 atoms): 1,517 to 2,953 s each on 16 vCPUs (AMD EPYC, Intel Xeon).", "r²SCAN+rVV10 force constants in VASP, 4 runs (100 atoms): 458 to 682 s each on 16 vCPUs (AMD EPYC, Intel Xeon).", "r²SCAN+rVV10 elastic constants in VASP, 6 runs (100 atoms): 732 to 1,248 s each on 16 vCPUs (AMD EPYC, Intel Xeon).", "HSE06 levels in VASP, 4 runs (100 atoms): 120 to 216 s each on 16 vCPUs (AMD EPYC, Intel Xeon).", "r²SCAN optical spectrum in VASP, 4 runs (100 atoms): 433 to 764 s each on 16 vCPUs (AMD EPYC)."]}